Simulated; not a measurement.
{"formula": "BaIrSn3", "space_group": "I4mm", "property": "Mössbauer parameters", "of": {"nucleus": "193Ir"}, "method": {"name": "r²SCAN", "program": "dft", "known_error": "These runs use's own PAW data, which differ from the ground state's."}, "notes": ["Spin–orbit coupling is left out, which can move the gradients at and beside Ir and Sn. In our tests it moved some heavy elements' by next to nothing, and Bi's in Bi₂Se₃ by over half."], "values": {"sites": {"Ir": {"isomer_shift_mm_per_s": -0.41, "quadrupole_splitting_mm_per_s": -0.1, "Vzz_1e21_V_per_m2": -0.63, "asymmetry": 0, "Vzz_axis": "along c (towards a neighbouring Sn)"}}}, "structure": {"cell": {"a": 4.892, "c": 11.143}, "sites": [["Ba", "2a", 0, 0, 0], ["Ir", "2a", 0, 0, 0.3438], ["Sn", "2a", 0, 0, 0.5754], ["Sn", "4b", 0, 0.5, 0.2494]], "relaxed_in": "r²SCAN", "starting_structure": "a calculated one, made by putting other elements into a structure from the Materials Project or the Crystallography Open Database and relaxing it with the learned potential PET-OMat"}, "ground_state": {"method": "r²SCAN", "program": "dft", "energy_above_hull_meV_per_atom": 0, "magnetic_order": "none"}, "notes_on_the_results": {"notes": ["The parameters are for atoms at rest. Velocities are for the γ ray of 73 keV. The splitting has the sign of eQVzz, for the ground level's tabulated quadrupole moment Q of +751 mb (Stone, IAEA, INDC(NDS)-0833, 2021).", "At Ir, a coarser mesh of k-points changes the quadrupole splitting by 0.02 mm/s.", "By Löwdin's projections in the DFT code, Ir's d orbitals hold 8.22 electrons, and dxy + dx²−y² − (dxz + dyz)/2 − dz² is −0.08, with z along the axis of Vzz. These counts move charge from anions to cations, so they compare only between sites with like neighbours, and to about 0.03 electron. A positive imbalance makes Vzz more positive, but uneven p orbitals, which aren't counted, often outweigh it.", "The isomer shift is against Ir metal, from the density at the nucleus by a straight line that is fitted to the measured shifts of 7 sites. So few sites make the known error itself unsure, and five of them are complex ions, which we calculated in salts of our own choice."]}, "run_times": {"this_property": ["r²SCAN single point with electric field gradients (5 atoms, 3,200 k-points): 29 s on 4 vCPUs (Intel Xeon).", "r²SCAN single point with electric field gradients on a coarser k-mesh as a check (5 atoms, 1,600 k-points): 64 s on 4 vCPUs (Intel Xeon).", "r²SCAN single point (5 atoms, 600 k-points): 34 s on 4 vCPUs (Intel Xeon).", "Together these used 8.5 vCPU-minutes."]}}